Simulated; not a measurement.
{"formula": "KNaY2F8", "space_group": "Pmmm", "property": "orbital make-up of the electronic states", "method": {"name": "r²SCAN, with Löwdin's projections of the states", "program": "our DFT code", "known_error": "In our tests on 61 crystals, our DFT code and VASP agreed within 0.05 eV on a centre and 1 point on a share nine times in ten, but another choice of orbitals often changes a share by 10 to 60% of itself, and typically moves a centre by 0.1 eV, or by 0.3 for an early metal's d and 0.7 for a metal's p."}, "notes": ["Our DFT code projects the states on free atoms' orbitals, made orthogonal by Löwdin's method, and our own script averages over energy, so counts and shares are approximate.", "A shell's centre is the mean energy of the middle 80% of its filled states, over all its element's atoms, and its marks are the means around their 10% and 90% points. Its count includes its share of the bonds, so a formally empty shell has one too.", "What a shell has below the lowest energy that is counted, as in the 2s bands of N, O and F, is left out, so its count can be short.", "Energies are from the valence-band top, and states are counted down to −12 eV, or −17 for K 3p. A shell may have gaps between its marks, so its centre is a mean and needn't be a level. Weight in a distant band can pull a mark far out, and the centre too.", "The shares of the highest filled and the lowest empty state are means over any states that are degenerate with them. Those within 0.3 eV can differ, since a flatter band nearby can outweigh that state.", "The d shell of Y is wide enough to take in part of the neighbours' states, so its weight in the filled states can be too high.", "The remaining notes are on the crystal's structure and ground state.", "The gap of a halide in r²SCAN is typically 25 to 35% too narrow, by our tests."], "caution": "Some of these results are doubtful; see the notes after them.", "structure": {"cell": {"a": 3.829, "b": 5.823, "c": 7.636}, "sites": [["K", "1a", 0, 0, 0], ["Na", "1c", 0, 0, 0.5], ["Y", "2t", 0.5, 0.5, 0.2544], ["F", "2o", 0.5, 0.2904, 0], ["F", "2p", 0.5, 0.2759, 0.5], ["F", "4u", 0, 0.2833, 0.2605]], "relaxed_in": "r²SCAN", "starting_structure": "a calculated one from the Alexandria database"}, "values": {"filled_shells": {"K 3p": {"electrons_per_atom": 6.0, "centre_eV": -8.84, "lower_mark_eV": -8.9, "upper_mark_eV": -8.6}, "Y 4d": {"electrons_per_atom": 0.9, "centre_eV": -2.34, "lower_mark_eV": -2.8, "upper_mark_eV": -1.4}, "F 2p": {"electrons_per_atom": 5.6, "centre_eV": -1.49, "lower_mark_eV": -2.6, "upper_mark_eV": -0.5}}, "shares_within_0.3_eV_of_the_valence_band_top_percent": {"F 2p": 99, "the rest": 1}, "shares_within_0.3_eV_of_the_conduction_band_bottom_percent": {"Y 4d": 44, "F 2p": 7, "the rest": 49}, "shares_of_the_highest_filled_state_percent": {"F 2p": 100}, "shares_of_the_lowest_empty_state_percent": {"Y 4d": 14, "F 2p": 2, "the rest": 84}}, "ground_state": {"method": "r²SCAN", "program": "our DFT code", "energy_above_hull_meV_per_atom": 37, "magnetic_order": "none"}, "notes_on_the_results": {"notes": ["The highest energy at which K 3p holds most of the states is −8.72 eV, and the next band begins 5.60 eV above that.", "The rest of the states lies in shells that aren't named, such as most elements' outer s, or in no orbital, as between the atoms. At the conduction-band bottom it is so large that the named shells are a poor description. Most metals' empty p shells aren't projected on, so their neighbours' counts and shares take in part of that weight."]}, "run_times": {"this_property": ["Our DFT code, r²SCAN single point with density of states (12 atoms, 140 k-points, 1,200-point k-mesh for the density of states): 8 s on 16 vCPUs (AMD EPYC)."]}}